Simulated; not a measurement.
{"formula": "YAl2", "space_group": "Fd-3m", "property": "orbital make-up of the electronic states", "method": {"name": "r²SCAN, with Löwdin's projections of the states", "program": "our DFT code", "known_error": "In our tests on 61 crystals, our DFT code and VASP agreed within 0.05 eV on a centre and 1 point on a share nine times in ten, but another choice of orbitals often changes a share by 10 to 60% of itself, and typically moves a centre by 0.1 eV, or by 0.3 for an early metal's d and 0.7 for a metal's p."}, "notes": ["Our DFT code projects the states on free atoms' orbitals, made orthogonal by Löwdin's method, and our own script averages over energy, so counts and shares are approximate.", "A shell's centre is the mean energy of the middle 80% of its filled states, over all its element's atoms, and its marks are the means around their 10% and 90% points. Its count includes its share of the bonds, so a formally empty shell has one too.", "Energies are from the Fermi level, and states are counted down to −17 eV. A shell may have gaps between its marks, so its centre is a mean and needn't be a level. Weight in a distant band can pull a mark far out, and the centre too.", "Densities of states are of both spins, and are converged to about 5%, except beside narrow peaks and in dips. Those at the Fermi level are averaged over about 0.1 eV, so beside a steep edge they take in its tail.", "The rest of the states lies in shells that aren't named, such as most elements' outer s, or in no orbital, as between the atoms. Most metals' empty p shells aren't projected on, so their neighbours' counts and shares take in part of that weight.", "The d shell of Y is wide enough to take in part of the neighbours' states, so its weight in the filled states and at the Fermi level can be too high."], "caution": "The crystal's structure or ground state is in some doubt; see the notes after the results.", "structure": {"origin_choice": 2, "cell": {"a": 7.855}, "sites": [["Y", "8a", 0.125, 0.125, 0.125], ["Al", "16d", 0.5, 0.5, 0.5]], "relaxed_in": "r²SCAN", "starting_structure": "a calculated one from the Materials Project"}, "values": {"filled_shells": {"Y 4d": {"electrons_per_atom": 2.2, "centre_eV": -1.81, "lower_mark_eV": -5.2, "upper_mark_eV": -0.2}, "Al 3p": {"electrons_per_atom": 2.3, "centre_eV": -3.05, "lower_mark_eV": -7.1, "upper_mark_eV": -0.6}}, "states_at_the_fermi_level_per_eV_per_atom": 0.6, "mean_states_per_eV_per_atom_in_ranges_from_the_fermi_level": {"−1.5 to 0 eV": 0.52, "−0.3 to 0 eV": 0.67, "0 to 0.3 eV": 0.39, "0 to 1.5 eV": 0.44}, "shares_at_the_fermi_level_percent": {"Y 4d": 56, "Al 3p": 35, "the rest": 9}, "states_at_the_fermi_level_per_eV_per_atom_of_its_element": {"Y 4d": 0.99, "Al 3p": 0.32}}, "ground_state": {"method": "r²SCAN", "program": "our DFT code", "energy_above_hull_meV_per_atom": 0, "magnetic_order": "none"}, "notes_on_the_results": {"notes": ["Within 1.5 eV of the Fermi level the density of states, per eV and atom and averaged over about 0.1 eV, is highest (0.77) at −0.10 eV. It stays above half of that from −1.08 to +0.13 eV. Within 1.5 eV of the Fermi level it is lowest (0.23) at +0.50 eV.", "The remaining notes are on the crystal's structure and ground state.", "Learned potentials relaxed some other structures of this formula and put them higher, and DFT didn't calculate them, so one may still be lower."]}, "run_times": {"this_property": ["Our DFT code, r²SCAN single point with density of states (6 atoms, 8×8×8 k-mesh, 15×15×15 k-mesh for the density of states): 7 s on 4 vCPUs (AMD EPYC)."]}}